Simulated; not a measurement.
{"formula": "Fe5IrSi2", "space_group": "P-4m2", "property": "electric field gradients and quadrupole couplings", "method": {"name": "r²SCAN", "program": "dft", "known_error": "These runs use the DFT code's usual PAW data, as the ground state did."}, "notes": ["The gradients are for atoms at rest. Vzz is the tensor's principal value of largest size. A coupling is the size of eQVzz/h, for the isotope's tabulated quadrupole moment Q (Stone, IAEA, INDC(NDS)-0833, 2021). A site's number counts its element's sites in the structure's order.", "Spin–orbit coupling is left out, which can move the gradients at and beside Ir. In our tests it moved some heavy elements' by next to nothing, and Bi's in Bi₂Se₃ by over half.", "The gradients are those of the magnetic state, whose order, uneven filling of the orbitals or slight distortion can give a site a gradient or an asymmetry that the structure's symmetry forbids. Where it makes a site's atoms differ, the largest is given. An NQR line leaves out the hyperfine field of that order, which would split it.", "The remaining notes are on the crystal's structure and ground state.", "r²SCAN puts the magnetic metals Cr, Fe and Co too low in energy beside many of their compounds, so one that has been made can seem unstable, most of all where that element is among its competing phases.", "r²SCAN can give a metal moments that are too large, or that the real one lacks, and can choose the wrong order."], "caution": "Some of these results are doubtful; see the notes after them.", "structure": {"cell": {"a": 4.045, "c": 5.697}, "sites": [["Fe", "1a", 0, 0, 0], ["Fe", "1b", 0.5, 0.5, 0], ["Fe", "1c", 0.5, 0.5, 0.5], ["Fe", "2g", 0, 0.5, 0.2327], ["Ir", "1d", 0, 0, 0.5], ["Si", "2g", 0, 0.5, 0.7551]], "relaxed_in": "r²SCAN", "starting_structure": "a calculated one from the Open Quantum Materials Database"}, "values": {"sites": {"Fe1": {"Vzz_1e21_V_per_m2": 0.54, "asymmetry": 0.0}, "Fe2": {"Vzz_1e21_V_per_m2": 0.59, "asymmetry": 0.0}, "Fe3": {"Vzz_1e21_V_per_m2": 1.77, "asymmetry": 0.0}, "Fe4": {"Vzz_1e21_V_per_m2": -0.32, "asymmetry": 0.34}, "Ir": {"Vzz_1e21_V_per_m2": -0.63, "asymmetry": 0.0, "Vzz_axis": "along c", "isotope": "191Ir", "quadrupole_coupling_size_MHz": 12.3, "highest_NQR_line_MHz": 6.17}, "Si": {"Vzz_1e21_V_per_m2": 0.5, "asymmetry": 0.08}}}, "ground_state": {"method": "r²SCAN", "program": "dft", "energy_above_hull_meV_per_atom": 11, "magnetic_order": "ferromagnetic"}, "notes_on_the_results": {"notes": ["By Löwdin's projections in the DFT code, Ir's d orbitals hold 8.17 electrons, and dxy + dx²−y² − (dxz + dyz)/2 − dz² is +0.02, with z along the axis of Vzz. These counts move charge from anions to cations, so they compare only between sites with like neighbours, and to about 0.03 electron. A positive imbalance makes Vzz more positive, but uneven p orbitals, which aren't counted, often outweigh it.", "The gradient at Ir is less sure than the known error says.", "At Fe1, Fe2, Fe3, Fe4 and Si, a coarser mesh of k-points may change the gradient by up to a quarter, or by 0.04 × 10²¹ V/m² where it is small."]}, "run_times": {"this_property": ["r²SCAN single point with electric field gradients (8 atoms, 3,920 k-points, spin-polarised): 5.8 min on 4 vCPUs (Intel Xeon).", "r²SCAN single point with electric field gradients on a coarser k-mesh as a check (8 atoms, 1,936 k-points, spin-polarised): 89 s on 4 vCPUs (Intel Xeon).", "r²SCAN single point (8 atoms, 864 k-points, spin-polarised): 1.8 min on 4 vCPUs (AMD EPYC).", "Together these used 36 vCPU-minutes."]}}